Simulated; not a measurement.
{"formula": "ZnIn5Ga", "space_group": "C2/c", "property": "plasma frequency and Fermi velocity", "method": {"name": "r²SCAN", "program": "The DFT code and BoltzTraP2 26.3.1", "known_error": "In our tests on 28 metals, its plasma frequencies missed the measured ones by 13% in the median and were mostly too high, most of all in the magnets Fe and FeSn, at 1.7 and 2.6 times the measured."}, "notes": ["BoltzTraP2 interpolated the bands from 10835 irreducible k-points. The sums over the Fermi surface are at 300 K, without spin–orbit coupling. The plasma frequency is Drude's, unscreened. All electrons are taken to have one mean free path λ, which isn't calculated. Correlations that make electrons heavier are left out."], "caution": "Some of these results are doubtful; see the notes after them.", "structure": {"cell": {"a": 9.07, "b": 7.097, "c": 10.657, "beta": 101.47}, "sites": [["Zn", "4e", 0, 0.032, 0.25], ["In", "4e", 0, 0.638, 0.25], ["In", "8f", 0.1491, 0.3802, 0.0598], ["In", "8f", 0.2227, 0.3032, 0.3557], ["Ga", "4a", 0, 0, 0]], "relaxed_in": "r²SCAN", "starting_structure": "a calculated one from the Alexandria database"}, "values": {"plasma_frequency_eV": 6.96, "rms_fermi_velocity_1e5_m_per_s": 10.3, "resistivity_times_mean_free_path_1e-16_ohm_m2": 11.3, "lowest_plasma_frequency_eV": 6.43, "highest_plasma_frequency_eV": 7.61, "resistivity_times_mean_free_path_along_best_axis_1e-16_ohm_m2": 9.91, "resistivity_times_mean_free_path_along_worst_axis_1e-16_ohm_m2": 12.5}, "ground_state": {"method": "r²SCAN", "program": "dft", "energy_above_hull_meV_per_atom": 84, "magnetic_order": "none"}, "notes_on_the_results": {"notes": ["The plasma frequency is 7.61 eV at 15° from [10−1], 6.77 along b and 6.43 at 6° from [101], with a root mean square of 6.96. On their own k-mesh, these sums have 0.42 states per eV and atom at the Fermi level.", "The resistivity times λ is 9.91 × 10⁻¹⁶ Ω m² at 7° from [10−1], 11.7 along b and 12.5 at 2° from [101], with a harmonic mean of 11.3.", "These figures aren't quite converged: between the two densest k-meshes that were used, the lowest, the middle and the highest plasma frequency differ by 0.22, 0.20 and 0.29 eV, and their root mean square by 3%."]}, "run_times": {"this_property": ["r²SCAN single point with band energies, 19 runs (14 atoms, 147 k-points): from 18 s (bands at 320 k-points) to 2.5 min (bands at 1,548 k-points) on 16 vCPUs, summing to 23 min.", "BoltzTraP2, band interpolation and Boltzmann transport, 4 runs (14 atoms): from 13 s (9 bands, 70 irreducible k-points) to 29 s (10 bands, 1,272 irreducible k-points) on 4 vCPUs (AMD EPYC), summing to 87 s.", "BoltzTraP2, band interpolation and Boltzmann transport, 2 runs (14 atoms, 10 bands): 44 s (3,714 irreducible k-points) and 5.0 min (10,835 irreducible k-points) on 32 vCPUs (AMD EPYC).", "Together these used 9.1 vCPU-hours."]}}